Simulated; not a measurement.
{"formula": "ScIn2", "space_group": "Cmmm", "property": "optical response and colour of a metal", "method": {"name": "r²SCAN", "program": "dft", "known_error": "In our tests on 21 metals, its reflectance near 633 nm missed the measured one by 4 percentage points in the median, but by 19 to 28 in copper, TiN and AuAl₂, and in an earlier test by 38 in VN."}, "notes": ["The spectrum is that of independent particles, without local fields or spin–orbit coupling. The free electrons' damping isn't calculated, but taken as 0.1 eV. The transitions between bands are smeared by 0.1 eV, and their lifetimes, which would smooth peaks and dips, are left out.", "A reflectance is a flat surface's at normal incidence, and the colour is that of its mirror reflection in daylight. They and ε are means over polarisations. The film is free-standing and has that mean ε, and the sunlight is AM1.5G. The sphere is far smaller than the wavelength, and a value for a range is a mean over photon energy.", "The lowest plasmon is taken as the first energy at which ε₁ rises through zero with an ε₂ under 2, or under 5 if that zero is sharp. The strongest peak of energy loss can lie far higher. Over 8 eV ε₁ often grazes zero, so the plasmon can be many eV wide, and another zero could have counted. Its energy hasn't been tested against measurement."], "caution": "The crystal's structure or ground state is in some doubt; see the notes after the results.", "values": {"unscreened_plasma_energy_of_free_electrons_eV": 4.28, "least_unscreened_plasma_energy_over_polarisations_eV": 3.62, "polarisation_of_plasmon_and_onset": "along a", "lowest_plasmon_eV": 12.47, "interband_onset_eV": null, "reflectance_percent": {"450 nm": 59, "550 nm": 59, "633 nm": 62, "650 nm": 62}, "permittivity_at_633_nm": {"ε1": -5.9, "ε2": 27}, "interband_ε2": {"0.5 eV": 62, "0.75 eV": 49, "1 eV": 40, "1.25 eV": 29, "1.5 eV": 32, "2 eV": 25, "3 eV": 14, "5 eV": 8.1}, "plasmonic_quality_−ε1/ε2_at_633_nm": 0.22, "colour_CIELAB": {"L*": 82, "a*": 0, "b*": 1, "C*": 1}, "sunlight_absorbed_by_an_opaque_piece_percent": 38, "daylight_through_a_10_nm_film_percent": 18, "width_of_hyperbolic_range_eV": 0.0, "absorption_of_a_small_sphere_in_water_um2_per_um3": {"400 to 700 nm": 14, "700 to 1350 nm": 4.5}, "mean_interband_ε2_from_800_to_2500_nm": 41}, "structure": {"cell": {"a": 4.44, "b": 13.654, "c": 4.467}, "sites": [["Sc", "4i", 0, 0.3437, 0], ["In", "2a", 0, 0, 0], ["In", "2c", 0.5, 0, 0.5], ["In", "4j", 0, 0.1763, 0.5]], "relaxed_in": "r²SCAN", "starting_structure": "a calculated one from the Materials Project"}, "ground_state": {"method": "r²SCAN", "program": "dft", "energy_above_hull_meV_per_atom": 0, "magnetic_order": "none"}, "notes_on_the_results": {"notes": ["The free electrons' plasma energy is 4.28 eV (5.1 along a, 3.6 along b and 4.0 along c). The plasmon is given for light polarised along a, where the crystal conducts best. That polarisation's ε₁ first rises through zero at 1.16 eV, but with an ε₂ of 29 that is too damped to count as a plasmon. The lowest zero that is sharp, or has little loss, is the plasmon at 12.47 eV.", "For light polarised along a, the ε₂ of the transitions between bands is already over 1 at 0.3 eV, the lowest energy that is looked at, so no onset is given. A clear window, in which it stays under 1 just above the plasmon, is looked for only where the plasmon lies under 5 eV.", "At 633 nm, by axis, ε is −5.0 + 27i along a, −12 + 30i along b and −0.38 + 23i along c. Depending on the polarisation, it reflects 62% along a, 68% along b and 56% along c, a contrast of 12 points.", "The absorption of a small sphere of it in water has no strong, clear peak between 0.5 and 5 eV, but rises to 54 μm² per μm³ by 5 eV. The sphere's plasmon needs ε₁ near −3.5 and a small ε₂.", "From 0.46 eV to 0.95 eV, ε₁ is negative for one polarisation and positive for another, and that is the widest of several such stretches. But to count as hyperbolic it has to be larger in size than ε₂ in both, and no such range is 0.05 eV wide. Within that stretch it comes nearest at 0.80 eV, where ε is −7.9 + 36i along a, 8.5 + 65i along b and −28 + 53i along c.", "The remaining notes are on the crystal's structure and ground state.", "Learned potentials relaxed some other structures of this formula and put them higher, and DFT didn't calculate them, so one may still be lower."]}, "run_times": {"this_property": ["r²SCAN single point with independent-particle optics (6 atoms, 480 k-points, 49 empty bands, k·p interpolation between the k-points): 21 min on 4 vCPUs (AMD EPYC)."]}}